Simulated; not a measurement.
{"material": "A free film of polar orthorhombic (Pca2₁) Hf0.5Zr0.5O2 with (111) faces, 10 layers of cations thick, at its crystal's own lattice, bare", "series": ["A free film of polar orthorhombic (Pca2₁) Hf0.5Zr0.5O2 with (111) faces, at its crystal's own lattice, bare. What changes is the thickness.", "A free film of a compound in the phase polar orthorhombic (Pca2₁) with (111) faces, 10 layers of cations thick, at its crystal's own lattice, bare. What changes is the compound.", "A free film of Hf0.5Zr0.5O2 with faces that come from the fluorite cube's {111}, 10 layers of cations thick, at its crystal's own lattice, bare. What changes is the phase and its face.", "A free film of polar orthorhombic (Pca2₁) Hf0.5Zr0.5O2 with (111) faces, 10 layers of cations thick, at its crystal's own lattice. What changes is what cancels the polarisation's bound charge."], "method": "Plane-wave PAW DFT in VASP 6.6.1, with static nuclei and a 600 eV cutoff, on a neutral periodic film of Zr20Hf20O80 with 14 Å of vacuum and a dipole correction. It was cut from the crystal's r²SCAN+rVV10 structure (indexed on a cell of 5.248, 5.039 and 5.061 Å at 90.0°, 90.2° and 90.0°), with a face of 7.142 × 7.275 Å at 60.9°. Hf and Zr fill alternate planes, which cross the film. Energies are on a 1×2 k-mesh that is shifted off Γ. Levels are on a 2×2 one with Γ, which can miss a band's edge, and so are HSE06's energies, as differences from r²SCAN+rVV10's. One-shot HSE06 is HSE06's energy and levels on r²SCAN+rVV10's orbitals, without self-consistency. There is no vibrational energy, substrate or electrode. The learned potential PET-MAD, with an electrostatic term of ours, relaxed 524 arrangements of a face on 1 cut between the layers of cations, with the inside held, and then 20 whole films. It also relaxed 2 starts made from the forms that like films take at another thickness or strain, in a smaller cell or in a like compound, or from its own with Hf and Zr exchanged. With steps from PET-MAD, r²SCAN+rVV10 relaxed 3 structures, and this is the lowest that keeps the phase. The others ended +0.07 and +0.23 eV from it. No larger cell was searched, and no other phase unless this film or a like one fell into it. Every atom was free, with no symmetry. The other functionals' values are single points on that structure and on its crystal's. By our own marks, a film keeps its phase if at most a twentieth of its middle layers' bonds break, as few are new, and as vectors they lie within 0.35 Å of the crystal's on average. A bond that moves by over 1.2 Å counts as broken.", "known_errors": ["r²SCAN+rVV10's bare surface energies, as means over Wulff shapes, against 17 measured on oxides, nearly all by calorimetry on powders: 28% off on average (our mark is 25%), and 7 are too large in size; the changes between them are 79% off (mark 50%), and 37 of 49 go the right way. This missed our marks. The measurements disagree too: monoclinic ZrO2 has 3.45 J/m² by its heat of solution (Radha et al., 2009), and 1.93 by that of adsorbing water (Drazin and Castro, 2015).", "r²SCAN+rVV10's shifts of the outer atoms, against 18 from diffraction on TiO2, Al2O3, MgO and ZnO: 64% off on average (our mark is 40%), and 12 are too large in size; 16 of 18 have the right sign. This missed our marks.", "The crystals' ionisation energies in HSE06, one-shot or self-consistent, against 9 from photoemission on oxides and GaN: 7% off on average (our mark is 10%), and 3 are too large in size; the changes between them are 71% off (mark 50%), and 24 of 27 go the right way. This missed our marks.", "A search with twice the effort, from another seed, found a lower form, by over 0.02 J/m², in 0 of 40 bare films that keep their phase. The largest gain was 0.00 J/m², or 0% of their mean surface energy.", "The records give the forms so found, but a film with no such start may have missed as much.", "In PBEsol, Quantum ESPRESSO's energies for each area differ from VASP's by 1.1% on average, in 82 of our bare films.", "On average over the 306 of our bare Hf0.5Zr0.5O2 films that had both, one-shot HSE06 differs from self-consistent HSE06 by 0.2% in the energy for each area, +0.05 eV (+0.6%) in the ionisation energy and +0.13 eV (+2.4%) in the gap."], "doubts": ["Some of these results are doubtful; see the notes after them."], "thickness_at_the_crystal's_density_nm": 2.95, "r²SCAN+rVV10_phase": "Of the 137 bonds that its middle has as cut, it has broken 0, and it has made 0 new. As vectors they lie 0.11 Å from the crystal's. The coordination there is 6.6. So it keeps its phase.", "energies": {"about": "The film's energy over that of its crystal, for the area of its two faces, so it's their mean.", "excess_energy_J_per_m2": {"r²SCAN+rVV10": 1.818, "r²SCAN": 1.557, "PBEsol": 1.498, "LDA": 1.744, "one-shot HSE06": 1.427, "spread_as_percent_of_the_main_value": 22}, "the_compound's_usual_phase": "monoclinic (P2₁/c)", "the_film's_energy_over_that_phase's_crystal_meV_per_cation": {"r²SCAN+rVV10": 296.2, "r²SCAN": 275.2, "PBEsol": 267.4, "LDA": 290.4, "one-shot HSE06": 268.3}, "its_own_crystal's_part_of_that_meV_per_cation": {"r²SCAN+rVV10": 38.7, "r²SCAN": 54.6, "PBEsol": 55.2, "LDA": 43.3, "one-shot HSE06": 66.1}}, "r²SCAN+rVV10_stress": {"about": "The film's stress beyond its crystal's, as the mean of its two faces. It's positive where a face would shrink, and x is along the cell's first axis.", "excess_stress_N_per_m": {"xx": 1.56, "yy": 2.2, "xy": 0.3}}, "r²SCAN+rVV10_polarisation": {"the_crystal's_bound_charge_by_formal_charges": "0.87 e on each face of the cell (31 μC/cm²), positive on the bottom", "cations'_mean_shift_against_the_anions_along_x_y_and_the_normal_A": {"in_the_crystal": [0.204, -0.127, -0.16], "in_the_film's_middle": [0.196, -0.108, -0.057]}, "about_that_shift": "The film's is the crystal's, plus the mean change in each middle cation's offset from the centre of the 8 anions that are its nearest in the unstrained crystal.", "that_shift_in_the_middle_along_the_crystal's_as_percent_of_it": 75}, "levels_eV": {"the_top's_vacuum_over_the_bottom's": {"r²SCAN+rVV10": 3.96, "r²SCAN": 3.96, "PBEsol": 3.6, "LDA": 3.6}, "about_the_edges": "Against the vacuum beside each face. The film's own edges are its last filled and first empty levels, wherever in the film they lie. The crystal's edges are those of the bulk, placed by the mean potential at the middle layers' cations, so they leave out surface states and confinement.", "the_film's_own_edges": {"r²SCAN+rVV10": {"top": {"ionisation_energy": 7.22, "electron_affinity": 6.45}, "bottom": {"ionisation_energy": 3.26, "electron_affinity": 2.49}, "gap": 0.77}, "one-shot HSE06": {"top": {"ionisation_energy": 7.96, "electron_affinity": 5.99}, "bottom": {"ionisation_energy": 3.99, "electron_affinity": 2.03}, "gap": 1.97}}, "the_crystal's_edges": {"r²SCAN+rVV10": {"top": {"ionisation_energy": 9.28, "electron_affinity": 4.73}, "bottom": {"ionisation_energy": 5.33, "electron_affinity": 0.78}, "gap": 4.55}, "one-shot HSE06": {"top": {"ionisation_energy": 10.04, "electron_affinity": 4.26}, "bottom": {"ionisation_energy": 6.07, "electron_affinity": 0.29}, "gap": 5.78}}}, "r²SCAN+rVV10_structure": {"about": "Coordinations are Hoppe's effective ones, with their weighted bond lengths. An anion's charge is Bader's, with its hydrogens'. A face's anions are those down to 1.2 Å under its outer layer of cations.", "space_group_within_0.05_A": "P1", "its_cut_leaves_two_like_faces": false, "the_crystal": {"coordination": 6.8, "bond_A": 2.139, "bader_charge_e": 2.67, "anions": ["4 O on 3 cations at 2.11 Å, -1.33 e", "4 O on 4 cations at 2.18 Å, -1.35 e"]}, "layers_of_cations_from_the_top": {"coordination": [5.6, 6.6, 6.6, 6.6, 6.6, 6.6, 6.6, 6.6, 6.6, 5.6], "bond_A": [2.115, 2.132, 2.13, 2.131, 2.13, 2.131, 2.131, 2.131, 2.13, 2.109], "bader_charge_e": [2.64, 2.68, 2.67, 2.67, 2.67, 2.67, 2.67, 2.67, 2.67, 2.64]}, "spacings_between_them_A": [2.951, 2.961, 2.965, 2.964, 2.964, 2.964, 2.964, 2.963, 2.951], "their_changes_from_the_crystal's_percent": [0.1, 0.4, 0.6, 0.5, 0.5, 0.5, 0.5, 0.5, 0.1], "each_face's_anions_and_any_foreign_ones_inside": {"top": ["2 O on 2 cations at 1.99 Å, -1.25 e", "4 O on 3 cations at 2.14 Å, -1.34 e", "2 O on 4 cations at 2.20 Å, -1.33 e"], "bottom": ["2 O on 2 cations at 2.05 Å, -1.31 e", "4 O on 3 cations at 2.15 Å, -1.34 e", "2 O on 4 cations at 2.18 Å, -1.35 e"]}, "cell_A": [[7.142, 0.0, 0.0], [3.541, 6.355, 0.0], [0.0, 0.0, 42.8]], "fractional_positions": {"O": "0.9631 0.8621 0.8359; 0.4517 0.5412 0.8308; 0.0135 0.4451 0.8269; 0.5044 0.9144 0.8260; 0.8436 0.2343 0.8095; 0.3769 0.2601 0.7958; 0.8255 0.7632 0.7869; 0.2266 0.8535 0.7864; 0.6353 0.5405 0.7678; 0.1088 0.2283 0.7610; 0.6933 0.1221 0.7583; 0.1772 0.5783 0.7562; 0.5060 0.9221 0.7398; 0.0378 0.9403 0.7260; 0.4951 0.4479 0.7196; 0.8838 0.5326 0.7169; 0.2930 0.2272 0.6988; 0.7677 0.9129 0.6908; 0.3510 0.8081 0.6885; 0.8393 0.2580 0.6875; 0.1662 0.6053 0.6714; 0.6980 0.6189 0.6569; 0.1503 0.1341 0.6501; 0.5431 0.2208 0.6478; 0.9536 0.9096 0.6291; 0.4243 0.5993 0.6218; 0.0108 0.4935 0.6195; 0.4989 0.9433 0.6187; 0.8255 0.2899 0.6020; 0.3571 0.3038 0.5876; 0.8087 0.8183 0.5808; 0.2028 0.9055 0.5784; 0.6114 0.5944 0.5601; 0.0835 0.2845 0.5526; 0.6697 0.1780 0.5503; 0.1580 0.6279 0.5492; 0.4845 0.9747 0.5327; 0.0162 0.9888 0.5184; 0.4683 0.5028 0.5115; 0.8612 0.5904 0.5092; 0.2707 0.2791 0.4908; 0.7425 0.9693 0.4833; 0.3290 0.8627 0.4810; 0.8171 0.3127 0.4800; 0.1435 0.6595 0.4634; 0.6752 0.6735 0.4491; 0.1273 0.1875 0.4422; 0.5204 0.2751 0.4399; 0.9298 0.9639 0.4215; 0.4018 0.6538 0.4141; 0.9881 0.5473 0.4118; 0.4763 0.9974 0.4107; 0.8026 0.3442 0.3942; 0.3342 0.3581 0.3798; 0.7863 0.8718 0.3730; 0.1800 0.9594 0.3706; 0.5892 0.6481 0.3522; 0.0600 0.3394 0.3448; 0.6474 0.2317 0.3426; 0.1354 0.6819 0.3415; 0.4609 0.0289 0.3250; 0.9934 0.0430 0.3108; 0.4450 0.5548 0.3036; 0.8385 0.6444 0.3011; 0.2481 0.3323 0.2829; 0.7181 0.0249 0.2760; 0.3082 0.9137 0.2735; 0.7935 0.3672 0.2720; 0.1196 0.7140 0.2558; 0.6537 0.7263 0.2413; 0.1040 0.2350 0.2344; 0.4964 0.3268 0.2316; 0.8972 0.0264 0.2148; 0.3814 0.7016 0.2059; 0.9715 0.5882 0.2056; 0.4500 0.0468 0.2040; 0.7626 0.4099 0.1793; 0.3064 0.3905 0.1691; 0.7635 0.9107 0.1670; 0.1397 0.0100 0.1641", "Hf": "0.6904 0.5755 0.8133; 0.7025 0.0414 0.8100; 0.3693 0.2609 0.7455; 0.3536 0.7484 0.7434; 0.0296 0.9404 0.6754; 0.0161 0.4301 0.6736; 0.6874 0.6253 0.6065; 0.6746 0.1150 0.6045; 0.3469 0.3095 0.5371; 0.3342 0.7997 0.5351; 0.0060 0.9944 0.4679; 0.9931 0.4844 0.4659; 0.6652 0.6789 0.3987; 0.6523 0.1690 0.3967; 0.3246 0.3633 0.3295; 0.3117 0.8523 0.3274; 0.9830 0.0480 0.2607; 0.9742 0.5332 0.2578; 0.6539 0.7281 0.1930; 0.6121 0.2204 0.1877", "Zr": "0.1704 0.6165 0.8114; 0.1800 0.1295 0.8087; 0.8506 0.7948 0.7400; 0.8368 0.2869 0.7385; 0.5074 0.4815 0.6718; 0.4945 0.9744 0.6700; 0.1665 0.1660 0.6024; 0.1549 0.6576 0.6002; 0.8254 0.8511 0.5332; 0.8135 0.3429 0.5311; 0.4846 0.5355 0.4639; 0.4728 0.0274 0.4618; 0.1436 0.2201 0.3946; 0.1319 0.7122 0.3926; 0.8024 0.9038 0.3254; 0.7907 0.3970 0.3232; 0.4589 0.5874 0.2558; 0.4502 0.0802 0.2544; 0.1236 0.2601 0.1866; 0.0947 0.7878 0.1856"}}, "notes_on_the_results": {"doubts": ["A triplet of the film was tried, and didn't converge.", "By formal charges, the crystal's polarisation and any moved ions leave over 11 μC/cm² on each face. So its energy and stress include those of the field and the changed polarisation throughout it, and aren't its faces' own."]}, "run_times": ["a crystal's r²SCAN+rVV10 relaxation in VASP, with steps from PET-MAD, 2 runs (12 atoms): 255 to 281 s each on 16 vCPUs (AMD EPYC, Intel Xeon).", "a search of the faces with the learned potential PET-MAD, 2 runs (120 atoms): 353 to 401 s each on 16 vCPUs (AMD EPYC, Intel Xeon).", "a film's r²SCAN+rVV10 relaxation in VASP, with steps from PET-MAD, 7 runs (120 atoms): 951 to 15,457 s each on 32 vCPUs (AMD EPYC).", "relaxations with the learned potential PET-MAD, 2 runs (120 atoms): 64 to 172 s each on 8 vCPUs (AMD EPYC, Intel Xeon).", "a film's single points in VASP, in r²SCAN+rVV10, r²SCAN, PBEsol and the LDA, with Bader's charges by critic2 (120 atoms): 5,381 s on 32 vCPUs (AMD EPYC).", "a film's one-shot HSE06 single point in VASP, after one in r²SCAN+rVV10 (120 atoms): 9,034 s on 32 vCPUs (Intel Xeon).", "a crystal's single points in VASP, in r²SCAN+rVV10, r²SCAN, PBEsol and the LDA, with Bader's charges by critic2 (12 atoms): 248 s on 8 vCPUs (AMD EPYC).", "a crystal's one-shot HSE06 single point in VASP, after one in r²SCAN+rVV10, 3 runs (12 atoms): 174 to 248 s each on 8 vCPUs (AMD EPYC).", "a crystal's single points in VASP, in r²SCAN+rVV10, r²SCAN, PBEsol and the LDA, with Bader's charges by critic2, 2 runs (12 atoms): 169 to 322 s each on 16 vCPUs (AMD EPYC)."]}